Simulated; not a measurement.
{"formula": "ScGaO3", "space_group": "C2/c", "property": "refractive index and optical absorption", "method": {"name": "r²SCAN by independent particles, moved to HSE06's gap, without excitons, local fields, phonons or spin–orbit coupling", "program": "dft", "known_error": "In our tests on 54 crystals with direct gaps over 1.2 eV, it missed the refractive index measured below the gap by 3% on average, while Abbe numbers were about a quarter too high, and absorption near the edge was often only half the measured."}, "notes": ["The remaining notes are on the crystal's structure and ground state.", "The gap in r²SCAN is typically 20 to 30% too narrow, by our tests."], "caution": "The crystal's structure or ground state is in some doubt; see the notes after the results.", "structure": {"cell": {"a": 9.753, "b": 9.09, "c": 5.386, "beta": 100.11}, "sites": [["Sc", "4e", 0, 0.0962, 0.25], ["Sc", "4e", 0, 0.7189, 0.25], ["Ga", "8f", 0.1952, 0.4077, 0.3], ["O", "8f", 0.1113, 0.0919, 0.6246], ["O", "8f", 0.1132, 0.2548, 0.1121], ["O", "8f", 0.1381, 0.4243, 0.6118]], "relaxed_in": "r²SCAN", "starting_structure": "a calculated one from the Alexandria database"}, "values": {"refractive_index_at_long_wavelengths": 1.89, "electronic_permittivity": 3.58, "refractive_index_at_589_nm": 1.92, "refractive_index_at_589_nm_by_polarisation": {"along a": 1.89, "along b": 1.92, "perpendicular to the ab plane": 1.96}, "birefringence_at_long_wavelengths": 0.059, "birefringence_at_589_nm": 0.061, "abbe_number": 42, "onset_of_direct_absorption_at_1_per_μm_eV": 5.48, "onset_above_band_gap_eV": 0.18, "onset_of_direct_absorption_at_10_per_μm_eV": 6.12, "direct_absorption_at_589_nm_per_μm": 0, "efficiency_of_an_ideal_solar_cell_0.5_μm_thick_by_direct_absorption_percent": 0.0}, "ground_state": {"method": "r²SCAN", "program": "dft", "energy_above_hull_meV_per_atom": 7, "magnetic_order": "none"}, "notes_on_the_results": {"notes": ["Every transition is moved up by 1.11 eV, which makes the least direct gap 5.42 eV, as in HSE06. The band gap in HSE06 is 5.30 eV, and without phonons nothing is absorbed between the two.", "The transition across r²SCAN's least direct gap, at Γ, is allowed: its Kane energy 2|p|²/m is 1.7 eV, as a mean over polarisations.", "Some polarisation reaches 1 per μm at 5.42 eV, and at 5.80 eV all of them do, a spread of 0.38 eV.", "Up to 12 eV, the mean ε₂, smoothed, has peaks of 5.2 at 7.4 eV and 5.1 at 10.3 eV.", "The onsets share the error of HSE06's gap. In our tests on crystals other than halides to which it gave 4 to 6 eV, HSE06 missed 14 measured band gaps by 0.4 eV on average, nearly always too narrow, and 28 edges of absorption by as much, either way.", "The remaining notes are on the crystal's structure and ground state.", "The crystal lies 7 meV per atom above another structure of this formula, one from the Materials Project in space group P6_3cm."]}, "run_times": {"this_property": ["HSE06 single point (20 atoms, 24 k-points): 24 s on 16 vCPUs (AMD EPYC).", "r²SCAN single point with independent-particle optics, 2 runs (20 atoms, 75 k-points): 17 s (1 k-point for the optics, 53 empty bands) and 4.9 min (74 empty bands) on 4 vCPUs (AMD EPYC).", "Together these used 27 vCPU-minutes."]}}